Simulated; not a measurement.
{"title": "the first reaction of F₂ near the Si–Si dimer bond of (*Ge)(*Si)(*SiH)SiH, on Si(100)-(2×1), with one H on each dimer atom", "sort": "an etchant's first reaction at a bond", "process": "chemical etching, by neutral molecules or atoms in a vacuum, with no ions, light or solvent", "equation": "the surface + F₂(g) → F (on a further Si51 and a further Si56) + F (on the site's own Si49), with the surface's Si51–Si56 parted", "notation": "A star marks an atom that is bound to the rest of the solid, a dot a dangling bond, and (g) one molecule or atom in the gas.", "surface": "Si(100)-(2×1), with one H on each dimer atom. Ge took the place of one of the Si atoms that bind the reacting atom to the solid.", "molecules": ["F₂, fluorine"], "method": {"slab": "The slab was cut from the bulk crystal, with 7 atomic layers and an H-capped back. The lowest 2 layers and their H are held. For this record DFT relaxed all but the 32 held atoms of the slab's 80 (GeSi₅₅H₂₄), in a periodic cell of 10.87 by 10.87 Å at 90° (1.18 nm²) that is 25 Å high.", "dft": "Plane-wave PAW DFT, with a cutoff of 570 eV (around which the plane waves fade out), a 2×2 mesh of k-points shifted from Γ by 0.5 and 0.5 of a step, Gaussian smearing of 0.01 eV and a dipole correction. Each gas is one molecule in a box, at the same cutoff. Structures were converged on r²SCAN+rVV10's own forces, to 0.03 eV/Å unless a doubt says otherwise, by our optimiser, in which a learned potential only chooses the next point. Each energy is then a single point with a search for lower electronic states, magnetic ones included. The values in HSE06-D3(BJ), rev-vdW-DF2 and RPBE are such single points on r²SCAN+rVV10's structures, and not those methods' own minima or saddles. RPBE has no dispersion term, so can put a state that dispersion binds, as it does a large adsorbed molecule, far too high.", "search": "Paths were searched with the potential PET-MAD (PET-MAD-S 1.6, learned from r²SCAN without spin), with D3(BJ) added. From 3 choices of reacting atoms it relaxed 80 poses with the bonds half made, tried to climb from 16 of them to saddles, and drove the bonds from 10 other starts, and found 10 paths, repeats included. The choices were of these sorts: end on; side on. One of the lowest paths was then tried in DFT. A lower path, or another reaction altogether, may exist. Any barrier between the gas and the path's start wasn't searched for in DFT. Beside those counts, a second search from 40 new starts, with another learned potential, offered DFT no further path. Paths that begin after some other reaction were refused.", "zero_point_terms": "They are harmonic, from the vibrations of 12 atoms at and around the reacting bonds, with all the others held.", "warnings": "The optimiser's points go through the program's interface for dynamics, which can warn of a trajectory's energy whenever the search jumps to an unrelated structure. A real change of electronic state at a given structure shows against its single point, and is then listed as a doubt."}, "known_errors": ["Where 17 saddles from the same search were set against experiments, mostly for small molecules on silicon and metals, r²SCAN+rVV10's energy from the gas was off by 0.38 eV on average (70% of their mean size), and too low in 16. Against seven measured activation energies of eliminations from silanes, halodisilanes and germanes in the gas, r²SCAN+rVV10 with zero-point terms was off by 0.18 eV on average (8%), and missed our mark on the changes between like reactions (0.28 eV off, or about 100% of their mean size). On those molecules ωB97M-V (7%) and CCSD(T) (5%) met our marks. The highest step of one atom's removal didn't predict the measured activation energies of eight whole etches of Si and SiO₂, and missed our mark. Three of those, all by halogens or their atoms, had a stage for which no path to a stable product was found, and the other five were off by 0.8 eV on average (about 80%).", "In a random 44 steps with a whole barrier, a harder search from another seed moved that by a mean 0.04 eV (3%), and lowered no highest saddle by over 0.05 eV, but in two it found only a barrier 0.3 or 0.5 eV (5 or 48%) higher. Of eight with a partial or stray path, it lowered one by 1.05 eV (75% of those barriers' mean). Of 11 with no barrier, it gave a saddle in one. ", "Energies are electronic ones, extrapolated to no smearing, with no zero-point, thermal or entropy terms and no spin–orbit coupling. They hold for this slab and coverage, and the slab's size wasn't varied for this case.", "Only this bond was searched, so the etchant may react more easily at another. "], "doubts": ["This is the flat monohydride, whereas a wafer that was last cleaned in HF is rougher and richer in H.", "Some of these results are doubtful; see the notes after them."], "reacting_bonds": {"mechanism_searched": "A search for the cleavage of just this bond found no path from the whole etchant and surface. So this one asked only for one F–F bond's parting beside it, and the equation tells what followed.", "how_the_search_began": "side on", "bonds_to_break": ["F81–F82"], "pairs_that_the_search_drew_together": ["Si49–F81", "Si52–F82"], "bonds_free_to_break_or_stay": ["Si49–Si52"]}, "outcome": "No barrier was found along this path. DFT followed it downhill to the reacted state. It starts 0.07 eV below the reactants apart, with the gas's nearest atom 2.9 Å from one of the surface's. That took a rough scan of the bonds' lengths out of a shallow minimum, which rose by no more than 0.03 eV.", "values": [{"quantity": "barrier from the path's start to its end", "definition": "No saddle was found, in r²SCAN+rVV10. The other methods didn't test that.", "eV": {"r²SCAN+rVV10": 0.0}}, {"quantity": "adsorption energy", "definition": "The energy of the path's start less that of the reactants apart. It's negative where the gas binds, before it reacts. Only places near the reacting sites were searched.", "eV": {"r²SCAN+rVV10": -0.07, "HSE06-D3(BJ)": -0.02, "rev-vdW-DF2": -0.11, "RPBE": 0.0}, "agreement": "The slab's 3 methods with dispersion agree on the sign, and span 0.09 eV.", "zero_point_term_to_add_eV": {"r²SCAN+rVV10": -0.03}}, {"quantity": "reaction energy", "definition": "The energy of the path's end less that of the reactants apart. It's negative where the step releases energy. The product is the minimum in which this path ends, and may not be the lowest.", "eV": {"r²SCAN+rVV10": -5.98, "HSE06-D3(BJ)": -5.72, "rev-vdW-DF2": -5.75, "RPBE": -5.06}, "agreement": "The slab's 3 methods with dispersion agree on the sign, and span 0.26 eV, or 4% of r²SCAN+rVV10's value. RPBE, without dispersion, has the same sign as r²SCAN+rVV10.", "zero_point_term_to_add_eV": {"r²SCAN+rVV10": 0.05}}], "states": {"about": "All of these are r²SCAN+rVV10's, unless a key names another method. An atom's number is its place in the cell, and a bonded neighbour is any atom within about 1.3 times the sum of the covalent radii, which at a saddle can be a mere contact. Energies count from the surface before the step, with any arriving gas far away. Stiff vibrations are the harmonic ones above 1300 cm⁻¹, of the atoms around the reacting bonds alone. Bader's charges are left out where their basins were doubtful, and on a slab with covalent bonds between like atoms, where their signs can mislead. Löwdin's are on another scale, and are too positive by the electrons that their orbitals miss, as their mean shows. A slab's gap and edges are those of the whole thin slab at its k-points, surface states and underside included, so they aren't the material's own. Those points omit Γ, so they can overstate even the slab's gap, and serve only to compare states. Where a molecule has no bound empty level, its LUMO is a state of its box. The dipole is the whole cell's, and is positive where its positive end is on top.", "in_order": [{"state": "the surface before the step", "is": "a minimum", "lengths_Å": {"Si49–Si52": 2.41}, "stiff_vibrations_per_cm": [2155, 2162], "bonded_neighbours_Å": {"Si49": "H73 1.49, Si41 2.35, Si52 2.41, Ge48 2.39", "Si52": "H76 1.49, Si44 2.35, Si43 2.36, Si49 2.41"}, "loewdin_charges_e": {"Si49": 0.18, "Si52": 0.15, "mean of all atoms": 0.04}, "gap_eV": {"r²SCAN+rVV10": 1.68, "HSE06-D3(BJ)": 2.11}, "band_edges_from_the_vacuum_eV": {"r²SCAN+rVV10": {"highest_filled": -5.23, "lowest_empty": -3.54}, "HSE06-D3(BJ)": {"highest_filled": -5.47, "lowest_empty": -3.36}}, "dipole_e_Å": 0.04}, {"state": "the arriving gas", "is": "a molecule of F₂", "lengths_Å": {"F81–F82": 1.4}, "bonded_neighbours_Å": {"F81": "F82 1.40", "F82": "F81 1.40"}, "loewdin_charges_e": {"F81": 0.02, "F82": 0.02, "mean of all atoms": 0.02}, "homo_lumo_gap_eV": {"r²SCAN+rVV10": 4.73, "HSE06-D3(BJ)": 7.19}}, {"state": "the path's start", "is": "a minimum", "energy_eV": -0.07, "lengths_Å": {"F81–F82": 1.42, "Si49–F81": 3.81, "Si52–F82": 3.81, "Si49–Si52": 2.41}, "stiff_vibrations_per_cm": [2172, 2177], "bonded_neighbours_Å": {"Si49": "H73 1.49, Si41 2.35, Si52 2.41, Ge48 2.39", "Si52": "H76 1.49, Si44 2.35, Si43 2.36, Si49 2.41", "F81": "F82 1.42", "F82": "F81 1.42"}, "loewdin_charges_e": {"Si49": 0.18, "Si52": 0.15, "F81": 0.0, "F82": 0.0, "mean of all atoms": 0.04}, "gap_eV": {"r²SCAN+rVV10": 0.03, "HSE06-D3(BJ)": 0.88}, "dipole_e_Å": -0.05}, {"state": "the path's end", "is": "a minimum", "energy_eV": -5.98, "lengths_Å": {"F81–F82": 2.7, "Si49–F81": 1.7, "Si52–F82": 4.27, "Si49–Si52": 2.41}, "stiff_vibrations_per_cm": [2139, 2155], "bonded_neighbours_Å": {"Si49": "H73 1.49, F81 1.70, Si52 2.41, Si41 2.59, Ge48 2.43", "Si52": "H76 1.49, Si44 2.34, Si43 2.37, Si49 2.41", "F81": "Si49 1.70", "F82": "Si51 1.79, Si56 1.81"}, "loewdin_charges_e": {"Si49": 0.65, "Si52": 0.14, "F81": -0.54, "F82": -0.4, "mean of all atoms": 0.04}, "gap_eV": {"r²SCAN+rVV10": 1.23, "HSE06-D3(BJ)": 1.67}, "dipole_e_Å": -0.08, "other_bonds_since_the_reactants": "Si51–F82 and Si56–F82 formed, and Si51–Si56 parted"}]}, "structures": {"about": "Positions in Å of the reacting groups and the atoms that hold them, with the vacuum along +z. The minima and saddles are r²SCAN+rVV10's. The slab is periodic in its plane, so two bonded atoms may be printed a cell apart.", "the path's start": "Si41 4.16 6.72 13.73; Si43 4.00 1.44 13.73; Si44 6.72 4.15 13.72; Ge48 1.42 4.01 13.75; Si49 3.26 4.94 14.98; Si51 2.22 0.50 14.95; Si52 4.94 3.22 14.95; Si56 0.50 2.18 14.97; H73 2.88 5.33 16.36; H76 5.35 2.82 16.33; F81 4.58 4.52 18.52; F82 3.58 3.52 18.49", "the path's end": "Si41 4.06 6.55 13.83; Si43 4.08 1.48 13.73; Si44 6.74 4.16 13.70; Ge48 1.44 4.13 13.79; Si49 3.17 4.70 15.39; Si51 2.55 0.17 14.92; Si52 5.04 3.23 15.01; Si56 0.11 2.53 14.94; H73 3.10 5.75 16.45; H76 5.54 2.68 16.31; F81 2.53 3.49 16.41; F82 1.28 1.27 15.52"}, "notes_on_the_results": {"doubts": ["By the path's end, Si51–Si56 parted too. The search didn't ask for that, and the energies include it."]}, "run_times": ["r²SCAN+rVV10 relaxation, with the learned potential PET-MAD choosing the steps, 6 runs (80 to 82 atoms): 30 to 82 s each on 16 vCPUs (AMD EPYC, Intel Xeon).", "r²SCAN+rVV10 single point, with a search for lower electronic states, 8 runs (80 to 82 atoms): 63 to 149 s each on 16 vCPUs (AMD EPYC, Intel Xeon).", "search for the step's paths with the learned potential PET-MAD and D3(BJ), 2 runs (82 atoms): 320 to 5,123 s each on 16 vCPUs (AMD EPYC).", "starts for a second search with the learned potential PET-MAD and D3(BJ), 2 runs (82 atoms): 195 to 325 s each on 8 vCPUs (AMD EPYC).", "searches for saddles and their ends with a learned potential, and not DFT, 2 runs (82 atoms): 39 to 142 s each on one shared H100.", "r²SCAN+rVV10 relaxation of a molecule in the DFT code, with the learned potential PET-MAD choosing the steps (2 atoms): 16 s on 8 vCPUs (AMD EPYC).", "r²SCAN+rVV10 single point of a molecule in the DFT code, with a search for lower electronic states (2 atoms): 18 s on 8 vCPUs (AMD EPYC).", "r²SCAN+rVV10 search for saddles and their ends in the DFT code, with the learned potential PET-MAD choosing the steps, 2 runs (82 atoms): 432 to 3,918 s each on 16 vCPUs (AMD EPYC, Intel Xeon).", "search for the lowest product with the learned potential PET-MAD and D3(BJ) (82 atoms): 113 s on 16 vCPUs (AMD EPYC).", "rev-vdW-DF2 single point of a molecule in the DFT code, with a search for lower electronic states (2 atoms): 8 s on 8 vCPUs (AMD EPYC).", "RPBE single point of a molecule in the DFT code, with a search for lower electronic states (2 atoms): 5 s on 8 vCPUs (AMD EPYC).", "HSE06-D3(BJ) single point of a molecule in the DFT code, with a search for lower electronic states (2 atoms): 14 s on 8 vCPUs (AMD EPYC).", "ωB97M-V single point of a molecule in the DFT code, with a search for lower electronic states (2 atoms): 33 s on 8 vCPUs (AMD EPYC).", "rev-vdW-DF2 single point, with a search for lower electronic states, 3 runs (80 to 82 atoms): 36 to 70 s each on 16 vCPUs (AMD EPYC, Intel Xeon).", "RPBE single point, with a search for lower electronic states, 3 runs (80 to 82 atoms): 32 to 49 s each on 16 vCPUs (AMD EPYC, Intel Xeon).", "HSE06-D3(BJ) single point, with a search for lower electronic states, 2 runs (80 to 82 atoms): 13 to 16 s each on one H200.", "ωB97M-V single point, with a search for lower electronic states, 2 runs (80 to 82 atoms): 33 to 38 s each on one H200.", "r²SCAN+rVV10 force constants by finite differences in the DFT code, 4 runs (80 to 82 atoms): 871 to 1,452 s each on 16 vCPUs (AMD EPYC 9755, Intel Xeon 6975P-C).", "r²SCAN+rVV10 force constants by finite differences in the DFT code (2 atoms): 20 s on 8 vCPUs (AMD EPYC).", "rev-vdW-DF2 single points on 2 structures in the DFT code, with a search for lower electronic states (82 atoms): 466 s on 16 vCPUs (Intel Xeon).", "RPBE single points on 2 structures in the DFT code, with a search for lower electronic states (82 atoms): 131 s on 16 vCPUs (AMD EPYC).", "HSE06-D3(BJ) single points on 2 structures in the DFT code, with a search for lower electronic states (82 atoms): 26 s on one H200.", "search for open lines to the bond with the learned potential PET-MAD and D3(BJ) (82 atoms): 569 s on 16 vCPUs (AMD EPYC).", "r²SCAN+rVV10 search for a direct attack in the DFT code, with the learned potential PET-MAD choosing the steps, 2 runs (82 atoms): 143 to 514 s each on 16 vCPUs (AMD EPYC, Intel Xeon).", "search for an intact product with the learned potential PET-MAD and D3(BJ) (82 atoms): 344 s on 16 vCPUs (AMD EPYC).", "HSE06-D3(BJ) single point, with a search for lower electronic states (82 atoms): 282 s on 16 vCPUs (AMD EPYC).", "ωB97M-V single point, with a search for lower electronic states (82 atoms): 1,540 s on 16 vCPUs (Intel Xeon)."]}